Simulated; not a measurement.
{"formula": "Sr3SiO5", "space_group": "P4/ncc", "property": "band gap", "method": {"name": "HSE06, without phonons or spin–orbit coupling, but for the values that name the coupling", "program": "dft"}, "caution": "The crystal's structure or ground state is in some doubt; see the notes after the results.", "values": {"band_gap_eV": 5.56, "gap_type": "indirect", "valence_top_at": "M", "conduction_bottom_at": "Γ", "least_direct_gap_eV": 5.59, "least_direct_gap_at": "Γ", "band_gap_with_spin_orbit_eV": 5.56}, "structure": {"origin_choice": 2, "cell": {"a": 6.956, "c": 10.788}, "sites": [["Sr", "4c", 0.25, 0.25, 0.0088], ["Sr", "8f", 0.0614, 0.9386, 0.25], ["Si", "4b", 0.75, 0.25, 0], ["O", "4c", 0.25, 0.25, 0.2798], ["O", "16g", 0.0911, 0.6521, 0.4079]], "relaxed_in": "r²SCAN", "starting_structure": "a measured one from the Crystallography Open Database"}, "ground_state": {"method": "r²SCAN", "program": "dft", "energy_above_hull_meV_per_atom": 6, "band_gap_eV": 4.65, "magnetic_order": "none"}, "notes_on_the_results": {"notes": ["Spin–orbit coupling doesn't change the gap in r²SCAN on this structure, and so is taken not to change HSE06's.", "The remaining notes are on the crystal's structure and ground state.", "Learned potentials relaxed some other structures of this formula and put them higher, and DFT didn't calculate them, so one may still be lower."], "on_the_method": {"known_error": "In our tests on crystals other than halides to which it gave 4 to 6 eV, HSE06 missed 14 measured band gaps by 0.4 eV on average, nearly always too narrow, and 28 edges of absorption by as much, either way."}}, "run_times": {"this_property": ["HSE06 single point with band energies (36 atoms, 18 k-points, bands at 1 k-point): 72 s on 16 vCPUs (AMD EPYC).", "r²SCAN+SOC single point with band energies (36 atoms, 36 k-points, with a search for the band edges): 33 min on 16 vCPUs (Intel Xeon).", "Together these used 9.2 vCPU-hours.", "Of these, the runs added for a study of the band edges with spin–orbit coupling used 8.9 vCPU-hours."]}}